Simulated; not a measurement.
{"formula": "Cr2GeS4", "space_group": "Fd-3m", "property": "magnetocrystalline anisotropy and orbital moments", "method": {"name": "r²SCAN with spin–orbit coupling, by second variation with a local stand-in for r²SCAN's exchange–correlation kernel in the spins' response", "program": "dft", "known_error": "We haven't tested its orbital moments against measurements."}, "notes": ["Orbital moments are means over a site's atoms, within atomic spheres, in second variation, and positive where parallel to the atom's spin.", "The finest k-mesh has 125 points, with 152 empty bands and a smearing of 0.1 eV.", "The remaining notes are on the crystal's structure and ground state.", "Without a U, r²SCAN can turn an insulating sulfide or selenide with moments into a metal, as r²SCAN did GaV₄S₈ in our tests, though most such metals had no gap in HSE06 either.", "r²SCAN can give a metal moments that are too large, or that the real one lacks, and can choose the wrong order."], "values": {"anisotropy_constant_MJ_per_m3": null, "spin_magnetisation_T": 0.51, "orbital_moments_μB": {"spins along a": {"Cr": -0.019}}}, "structure": {"origin_choice": 2, "cell": {"a": 10.28}, "sites": [["Cr", "16c", 0, 0, 0], ["Ge", "8b", 0.375, 0.375, 0.375], ["S", "32e", 0.2356, 0.2356, 0.2356]], "relaxed_in": "r²SCAN", "starting_structure": "a calculated one from the Open Quantum Materials Database"}, "ground_state": {"method": "r²SCAN", "program": "dft", "energy_above_hull_meV_per_atom": 86, "magnetic_order": "ferromagnetic"}, "notes_on_the_results": {"notes": ["Spin–orbit coupling is added to the collinear state by second variation. In r²SCAN the spin moments within atomic spheres are Cr 2.90, S −0.11 μB.", "The crystal and its order are cubic, so to second order in the coupling no direction is favoured. The fourth-order constant that is left isn't calculated. In a metal it is usually some hundredths of a MJ/m³, but can be much more where an atom has a large orbital moment."]}, "run_times": {"this_property": ["r²SCAN single point with force-theorem magnetic anisotropy (14 atoms, 5×5×5 k-mesh, spin-polarised): 53 s on 4 vCPUs (AMD EPYC)."]}}